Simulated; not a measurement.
{"formula": "Y9AlSi3S21", "space_group": "R3", "property": "spin–orbit splittings at the band edges", "method": {"name": "r²SCAN with spin–orbit coupling", "program": "dft", "known_error": "In our tests on 11 semiconductors with no atom heavier than tellurium, r²SCAN's split-off energies were typically 5% under the measured ones (in Carrier and Wei, arXiv:cond-mat/0403409), while its gaps are usually too narrow, and its spin splittings have had only one test against measurement (Sakano et al., arXiv:1205.3005)."}, "notes": ["The bands, and so the gap, were made self-consistent with spin–orbit coupling, with no atom moved.", "But for a few atoms, the crystal's cell is nearly 3 copies of a smaller one. The smaller cell's bands and phonon branches are folded into this one's zone, so a gap may be direct, or a state or mode lie at Γ, only by that folding.", "Coordinates of k are in the reciprocal axes of the conventional cell.", "The remaining notes are on the crystal's structure and ground state.", "The gap in r²SCAN is typically 20 to 30% too narrow, by our tests."], "structure": {"cell": {"a": 16.949, "c": 17.225}, "sites": [["Y", "9b", 0.0259, 0.8309, 0.0024], ["Y", "9b", 0.0294, 0.8426, 0.6667], ["Y", "9b", 0.0327, 0.834, 0.3244], ["Y", "9b", 0.1647, 0.47, 0.4918], ["Y", "9b", 0.1675, 0.4692, 0.1673], ["Y", "9b", 0.1752, 0.4799, 0.8342], ["Al", "3a", 0, 0, 0.3993], ["Al", "3a", 0, 0, 0.8994], ["Si", "9b", 0.0009, 0.3303, 0.0259], ["Si", "9b", 0.0044, 0.6709, 0.526], ["S", "9b", 0.0051, 0.3353, 0.9038], ["S", "9b", 0.0064, 0.6695, 0.4038], ["S", "9b", 0.0117, 0.4553, 0.4081], ["S", "9b", 0.0185, 0.8877, 0.8212], ["S", "9b", 0.0186, 0.8907, 0.4736], ["S", "9b", 0.0204, 0.8798, 0.153], ["S", "9b", 0.022, 0.4554, 0.0745], ["S", "9b", 0.023, 0.4605, 0.7428], ["S", "9b", 0.1194, 0.7709, 0.9097], ["S", "9b", 0.1254, 0.7661, 0.2403], ["S", "9b", 0.1259, 0.7777, 0.5756], ["S", "9b", 0.1265, 0.0153, 0.9742], ["S", "9b", 0.1321, 0.022, 0.3213], ["S", "9b", 0.1412, 0.0204, 0.6519]], "relaxed_in": "r²SCAN", "starting_structure": "a guess, made by putting other elements into another crystal's structure, and relaxing or resizing it with learned potentials"}, "values": {"r²SCAN_gap_without_the_coupling_eV": 2.55, "r²SCAN_gap_with_the_coupling_eV": 2.53, "valence_top_at": "near k = (0, 0, 0.13)", "conduction_bottom_at": "near k = (0, 0, 1)", "valence_spin_splitting_meV": 14, "valence_spin_splitting_coefficient_α_eV_Å": 0.15, "conduction_spin_splitting_meV": 0}, "ground_state": {"method": "r²SCAN", "program": "dft", "energy_above_hull_meV_per_atom": 0, "magnetic_order": "none"}, "notes_on_the_results": {"notes": ["Without the coupling, neither edge is a threefold level that lies clear of the other bands, so no split-off energy is given.", "Spins at the valence edge: the band's two branches lie 14 meV apart. The edge lies 0.046 Å⁻¹ from Γ, where time reversal makes them meet, and 2.6 meV higher than the band there. Near Γ they part by 2αk, with a linear coefficient α of 0.15 eV Å along [0 0 1] and next to nothing across it. The spins keep mostly to one axis, along [0 0 1]. Their component along it makes up 100% of their squared length, with each direction of k weighted by its splitting squared. Rashba's pattern makes up 0% of the spins' squared length, with the same weights.", "Spins at the conduction edge: the band's two branches lie within 1 meV of each other. The edge lies 0.182 Å⁻¹ from the zone-boundary point k = (0, 1, 0.5), where time reversal makes them meet, and 102 meV lower than the band there. That is more than the splitting, so the edge has been moved by something else, and no linear coefficient describes it. Close to that point the band's branches part by 2αk, with α of 0.05 eV Å along [0 0 1] and under 0.05 across it, which doesn't count as the edge's."]}, "run_times": {"this_property": ["r²SCAN+SOC single point with band energies (68 atoms, 2×2×2 k-mesh, with a search for the band edges over many further k-points): 14 min on 16 vCPUs (Intel Xeon)."]}}